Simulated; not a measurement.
{"formula": "CaAg2ZrF8", "space_group": "I-4", "property": "surface energy and band edges", "of": {"face": "(1 0 1)", "terminations": ["F, with Ag at 0.71 Å and F at 1.54 Å beneath it as cut", "F, with Ag at 0.37 Å beneath it as cut"]}, "method": {"name": "r²SCAN on a slab", "program": "dft"}, "notes": ["The cut parts a slightly buckled plane of atoms, and a face that ends in the whole plane can have very different values.", "The cut breaks 6.0 Ag–F (2.29 to 2.30 Å), 3.0 Ca–F (2.36 Å) and 3.0 Zr–F (2.11 Å) bonds per nm², for the two new faces together.", "The slab's two sides differ, so its energy and stress are their means, and any pair of numbers is in the order of the terminations.", "The slab is bare and stoichiometric. A learned potential (PET-OMat) chose its cut.", "The remaining notes are on the crystal's structure and ground state.", "r²SCAN puts Cu's and Ag's filled d levels too high, so such a compound's gap is typically 1 to 2 eV too narrow, and can close."], "caution": "Some of these results are doubtful; see the notes after them.", "structure": {"cell": {"a": 5.786, "c": 10.051}, "sites": [["Ag", "2a", 0, 0, 0], ["Ag", "2c", 0, 0.5, 0.25], ["Ca", "2b", 0, 0, 0.5], ["Zr", "2d", 0, 0.5, 0.75], ["F", "8g", 0.1566, 0.3341, 0.9172], ["F", "8g", 0.1869, 0.2121, 0.679]], "relaxed_in": "r²SCAN", "starting_structure": "a calculated one, made by putting other elements into a structure from the Materials Project or the Crystallography Open Database and relaxing it with the learned potential PET-OMat", "slab": {"atoms": 48, "thickness_A": 20.1, "surface_cell": {"a": 5.79, "b": 6.48, "gamma": 116.5}}}, "values": {"mean_surface_energy_J_per_m2": null, "ionisation_energy_eV": null, "electron_affinity_eV": null}, "ground_state": {"method": "r²SCAN", "program": "dft", "energy_above_hull_meV_per_atom": 36, "magnetic_order": "none"}, "notes_on_the_results": {"notes": ["As cut, the slab has an electric field inside, from a polar cut or from charge that passes between its sides, and it wasn't relaxed. Another termination of this face needn't have one. Such a field tilts a slab's levels, and makes its energy depend on its thickness. So its figures are unreliable, and none is given as a value."], "on_the_method": {"known_error": "None applies, since it gives no value."}}, "run_times": {"this_property": ["The learned potential PET-OMat, first guess at the structure, which DFT may not use (12 atoms): 8 s on 4 vCPUs (Intel Xeon).", "The learned potential PET-OMat, screening and relaxations of candidate slabs, 5 runs (at most 128 atoms): from 1.9 min (1 face) to 8.2 min (12 faces) on 16 vCPUs, summing to 20 min.", "r²SCAN single point, 21 runs: from 6 s (48 atoms, 4 k-points, cell with vacuum) to 15 min (72 atoms, 60 k-points, cell with vacuum) on 16 vCPUs, summing to 58 min.", "r²SCAN single point, 6 runs: from 20 s (12 atoms, 96 k-points) to 53 s (24 atoms, 36 k-points) on 4 vCPUs (Intel Xeon), summing to 3.3 min.", "r²SCAN relaxation in a fixed cell, 4 runs (6 k-points, cell with vacuum): from 34 s (72 atoms, 8 steps) to 1.8 min (72 atoms, 10 steps) on 16 vCPUs, summing to 4.1 min.", "r²SCAN single point with band energies, 2 runs (72 atoms, cell with vacuum): 3.2 min (12 k-points, bands at 20 k-points) and 3.3 min (8 k-points, bands at 18 k-points) on 16 vCPUs (Intel Xeon).", "r²SCAN single point with band energies (12 atoms, 4×4×4 k-mesh, bands at 1 k-point): 16 s on 4 vCPUs (Intel Xeon).", "HSE06 single point with band energies (12 atoms, 4×4×4 k-mesh, bands at 1 k-point): 29 s on 16 vCPUs (AMD EPYC).", "HSE06 single point, 2 runs (48 atoms, cell with vacuum): 81 s (4 k-points) and 2.6 min (6 k-points) on 16 vCPUs (Intel Xeon).", "Together these used 25 vCPU-hours.", "These runs were for 7 cuts of its faces together."]}}